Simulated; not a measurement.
{"formula": "Pb2ZrTiO6", "space_group": "R3m", "property": "a dopant's or impurity's charge states, levels and formation energy", "of": {"defect": "Ga on Pb's site", "site": ["Pb", "3a", 0, 0, 0]}, "series": ["Guests on Pb's site in Pb2ZrTiO6 (R3m)", "Ga on Pb's site in different crystals"], "results": {"r²SCAN": {"method": {"name": "r²SCAN supercell at one k-point, searched from several starting structures in PBEsol, corrected for its size, and set against HSE06's band edges, with the energies of the states that are stable or nearly so from a larger supercell of 130 atoms", "program": "VASP 6.6.1 for the supercells and the alignment of the band edges, and our DFT code for the host's permittivities, gap in HSE06 and competing phases, with our own scripts for the search, the relaxations and the size correction", "known_error": "As it's run here, 23 levels of single acceptors were 0.20 eV from measured ones on average, or 48% of their mean depth, and mostly too deep. It gave no value for 1 more, which may be the harder ones. The tests of the method as it's run here weren't blind: the calculation, and our rules for which values count, were refined after results on those cases had been seen, though nothing was fitted to them. With earlier builds and no larger supercell, a blind test missed our pass mark on 15 acceptors, whose depths were 0.20 eV from measured ones on average (75% of the mean depth), and mostly too large. Formation energies were checked only for 8 interstitial 3d metals in Si, and were 0.43 eV (16%) from measured ones on average, and mostly too low.", "formation_energies": "They are VASP's, all lowered by 0.13 eV, which is our DFT code's difference from it on single points at a charge of +1, each with its own elements. That is because VASP's PAW files here are lighter."}, "values": {"host_band_gap_in_HSE06_eV": 3.88, "stable_charges": [1, -1], "further_charges_may_be_stable": true, "transition_levels": [{"charges": "+1/-1", "above_valence_band_eV": 2.29, "below_conduction_band_eV": 1.59}], "formation_energy_with_fermi_level_at_valence_band_top_eV": {"+1": 0.0, "0": 2.38, "-1": 4.59}, "formation_energy_with_fermi_level_in_mid_gap_eV": 1.94, "growth_for_these_energies": {"favours_the_defect": "most", "chemical_potentials_from_elements_at_0_K_eV": {"Ga": -1.48, "Pb": 0.0}, "in_equilibrium_with": ["the phases into which the crystal would decompose, in its place", "elemental Pb", "solid PbO from the Materials Project", "solid Ga₂O₃ from the Materials Project"]}, "capture_of_a_carrier": {"charge_before": -1, "captures": "hole", "zero_phonon_line_eV": 2.21, "relaxation_energy_eV": 1.43, "mean_phonon_energy_meV": 32, "huang_rhys_factor": 44.2, "classical_barrier_to_nonradiative_capture_eV": 0.1, "emission_peak_if_radiative_eV": 0.77, "emission_width_at_300_K_eV": 0.68}}, "bader_charges": {"method": "Bader's partition of r²SCAN's density in our DFT code, on VASP's structures and spins, in units of e. They are usually much smaller than formal charges.", "by_the_cell's_charge": {"+1": {"guest": 1.88, "atom_that_it_replaces": 1.39, "nearest_neighbours": [{"element": "O", "count": 4, "mean_charge": -1.32, "in_the_perfect_crystal": -1.3}]}, "−1": {"guest": 0.74, "atom_that_it_replaces": 1.39, "nearest_neighbours": [{"element": "O", "count": 3, "mean_charge": -1.32, "in_the_perfect_crystal": -1.31}]}}}, "second_code": {"method": "Our DFT code repeated the stable states in r²SCAN as single points on VASP's structures and spins, with its own PAW files and its own energies of the elements. It then searched each for a lower electronic state, with the spin free and the atoms held. The structures, the band edges, any change in a larger supercell and any hydrogen-like estimate are taken from the first calculation, so those aren't checked.", "levels_above_valence_band": {"(+1/−1)": {"VASP_eV": 2.29, "dft_eV": 2.34, "difference_as_percent_of_the_gap": 1.2}}, "formation_energy_from_the_elements_in_mid_gap": {"VASP_eV": 0.59, "dft_eV": 0.46, "difference_as_percent": -21.7}, "search_by_charge": {"+1": "It found no state more than 0.05 eV lower.", "−1": "It found no state more than 0.05 eV lower."}}, "g0w0": {"method": "Our DFT code ran G₀W₀ from r²SCAN, without spin–orbit coupling, on the host's own cell, with a k-mesh of 4×4×4, and on the defect's closed shells, with the supercell's 60 sites and one k-point. A closed shell's quasiparticle gives the level with the atoms held, and our own code corrects that for the cell's size, taking its charge as a point. VASP's energy of the relaxation that follows is added where an electron leaves, and subtracted where one arrives. A level that takes several electrons at once is the mean of its steps. These levels weren't converged in the cell's size or checked against measurements, and a d or f level can depend strongly on the functional from which G₀W₀ starts.", "host's_gap_eV": 4.11, "levels": {"(+1/−1)": {"r²SCAN's_level_as_percent_of_HSE06's_gap": 59, "no_value_in_G₀W₀": "Some of the charge went to a band."}}}}, "HSE06": {"method": {"name": "HSE06 supercell at one k-point, with the atoms relaxed from where r²SCAN left them after a search in PBEsol, and corrected for its size, with r²SCAN's changes of energy in a larger supercell of 130 atoms", "program": "Our DFT code, after the semilocal runs in VASP 6.6.1, with our own scripts for the search, the relaxations and the size correction", "known_error": "As it's run here, 22 levels of single acceptors were 0.12 eV from measured ones on average, or 29% of their mean depth. It gave no value for 2 more, which may be the harder ones. The tests of the method as it's run here weren't blind: the calculation, and our rules for which values count, were refined after results on those cases had been seen, though nothing was fitted to them."}, "values": {"host_band_gap_eV": 3.92, "stable_charges": [1, -1], "transition_levels": [{"charges": "+1/-1", "above_valence_band_eV": 2.43, "below_conduction_band_eV": 1.49}]}}, "DD-RSH-CAM": {"method": {"name": "DD-RSH-CAM supercell at one k-point, with the atoms relaxed from where r²SCAN left them after a search in PBEsol, and corrected for its size, with r²SCAN's changes of energy in a larger supercell of 130 atoms", "program": "Our DFT code, after the semilocal runs in VASP 6.6.1, with our own scripts for the search, the relaxations and the size correction", "known_error": "As it's run here, 20 levels of single acceptors were 0.53 eV from measured ones on average, or 122% of their mean depth, and mostly too deep. We count that as a miss. It gave no value for 4 more, which may be the harder ones. The tests of the method as it's run here weren't blind: the calculation, and our rules for which values count, were refined after results on those cases had been seen, though nothing was fitted to them."}, "values": {"host_band_gap_eV": 4.42, "stable_charges": [1, -1], "transition_levels": [{"charges": "+1/-1", "above_valence_band_eV": 2.84, "below_conduction_band_eV": 1.58}]}}}, "agreement": "The functionals r²SCAN, HSE06 and DD-RSH-CAM agree that this defect can turn positive (a donor level) or negative (an acceptor level), and that it is stable at a charge of +1 and −1. A level counts here however deep it is, and needn't dope the crystal. Further charges may be stable in r²SCAN. The one level that can be compared is (+1/−1): r²SCAN, HSE06 and DD-RSH-CAM put it 59%, 62% and 64% of the way up their gaps, and differ by 5% of the gap. These results aren't independent: the hybrids start from r²SCAN's structures and spins, or from each other's, and try no other charge, and r²SCAN takes HSE06's band edges.", "formation_energy_from_the_elements_in_mid_gap": {"about": "The guest comes from its element at 0 K, and any atom that it replaces returns to its own, so no compound limits their chemical potentials. The Fermi level is in the middle of HSE06's gap, and each method has its own lowest charge there. The elements have r²SCAN's structures and magnetic orders in each method, but for weak moments and moves worth under 0.05 eV, and any change that r²SCAN found in a larger supercell is added in each. Unless it's noted otherwise, the r²SCAN and rev-vdW-DF2 values are VASP's, shifted by our DFT code's difference from it on single points in r²SCAN. The HSE06 value comes from the same code and supercells as its levels, with no dispersion forces. The rev-vdW-DF2 value comes from single points in VASP on r²SCAN's structures and spins, at each charge within 0.5 eV of the lowest in r²SCAN. HSE06's and rev-vdW-DF2's formation energies haven't been checked against measurements.", "r²SCAN": {"program": "VASP, shifted towards our DFT code", "charge": 1, "energy_eV": 0.46}, "HSE06": {"program": "our DFT code", "charge": 1, "energy_eV": 0.08, "by_charge_with_fermi_level_at_valence_band_top_eV": {"+1": -1.88, "−1": 2.98}}, "rev-vdW-DF2": {"program": "VASP, shifted towards our DFT code", "charge": 1, "energy_eV": 0.73}, "agreement": {"on_the_sign": "too near zero to tell", "spread_eV": 0.65, "spread_as_percent_of_the_mean_size": 154}}, "explaining_quantities": {"about": "These are for the first supercell, and the charges that came out stable, except those whose energy is only an estimate. Each functional relaxes from the last one's structure, and stops once it's predicted to gain under 8 meV more (16 in r²SCAN, after its first step), so distances may be a few hundredths of an Å off its own minimum, or still the last one's. One k-point can split bonds that should be equal, by as much as 6% for a soft centre in a narrow gap, and so a splitting of that size doesn't show a real distortion. A guest's move off its site may be false too. Orbitals are Kohn–Sham ones at the supercell's one k-point, which misses the band edges, and count from that functional's own valence-band top with no correction for the cell's charge, so they aren't transition levels. The nearest atoms needn't all be bonded.", "host_band_edges_on_r²SCAN's_structure_with_the_mean_potentials_aligned": {"r²SCAN": {"valence_band_top_eV": 0.0, "conduction_band_bottom_eV": 2.99}, "HSE06": {"valence_band_top_eV": -0.43, "conduction_band_bottom_eV": 3.45}}, "host_static_permittivity_in_r²SCAN_principal_values": [30.0, 177.4, 177.4], "r²SCAN": {"moments_and_shares": "within VASP's atomic spheres", "nearest_atoms_of_the_replaced_atom_Å": {"O": [2.47, 2.47, 2.47, 2.91, 2.91, 2.91, 2.92, 2.92, 2.93]}, "by_charge": {"+1": {"nearest_atoms_Å": {"O": [1.88, 1.89, 1.9, 1.9], "Zr": [3.02, 3.02], "Ti": [3.03, 3.06], "Pb": [3.04]}, "guest_off_its_site_Å": 1.36, "largest_move_of_a_host_atom_Å": 0.35, "the_cell's_moment_μB": 0, "highest_filled_orbital": {"eV": -0.27, "percent_on_the_guest": 0}, "lowest_empty_orbital": {"eV": 3.05, "percent_on_the_guest": 5}}, "-1": {"nearest_atoms_Å": {"O": [2.18, 2.37, 2.4, 2.89, 2.96, 3.05, 3.09, 3.15], "Ti": [3.07]}, "guest_off_its_site_Å": 0.28, "largest_move_of_a_host_atom_Å": 0.3, "the_cell's_moment_μB": 0, "highest_filled_orbital": {"eV": 0.85, "percent_on_the_guest": 48}, "lowest_empty_orbital": {"eV": 3.08, "percent_on_the_guest": 0}}}}, "HSE06": {"moments_and_shares": "Hirshfeld's and Voronoi's, in our DFT code", "nearest_atoms_of_the_replaced_atom_Å": {"O": [2.42, 2.43, 2.43, 2.92, 2.92, 2.92, 2.93, 2.93, 2.93]}, "by_charge": {"+1": {"nearest_atoms_Å": {"O": [1.88, 1.88, 1.89, 1.9], "Zr": [3.02, 3.02], "Pb": [3.03], "Ti": [3.03, 3.07]}, "guest_off_its_site_Å": 1.38, "largest_move_of_a_host_atom_Å": 0.36, "the_cell's_moment_μB": 0, "highest_filled_orbital": {"eV": -0.29, "percent_on_the_guest": 0}, "lowest_empty_orbital": {"eV": 4.02, "percent_on_the_guest": 7}}, "-1": {"nearest_atoms_Å": {"O": [2.14, 2.35, 2.36, 2.93, 2.97, 3.07, 3.1, 3.15], "Ti": [3.06]}, "guest_off_its_site_Å": 0.26, "largest_move_of_a_host_atom_Å": 0.32, "the_cell's_moment_μB": 0, "highest_filled_orbital": {"eV": 1.08, "percent_on_the_guest": 51}, "lowest_empty_orbital": {"eV": 4.07, "percent_on_the_guest": 0}}}}, "DD-RSH-CAM": {"moments_and_shares": "Hirshfeld's and Voronoi's, in our DFT code", "nearest_atoms_of_the_replaced_atom_Å": {"O": [2.4, 2.41, 2.41, 2.93, 2.93, 2.93, 2.94, 2.94, 2.94]}, "by_charge": {"+1": {"nearest_atoms_Å": {"O": [1.87, 1.87, 1.89, 1.9], "Ti": [3.0, 3.07], "Pb": [3.02], "Zr": [3.02, 3.02]}, "guest_off_its_site_Å": 1.42, "largest_move_of_a_host_atom_Å": 0.37, "the_cell's_moment_μB": 0, "highest_filled_orbital": {"eV": -0.26, "percent_on_the_guest": 0}, "lowest_empty_orbital": {"eV": 4.63, "percent_on_the_guest": 13}}, "-1": {"nearest_atoms_Å": {"O": [2.12, 2.32, 2.33, 2.93, 2.97, 3.09, 3.11, 3.16], "Ti": [3.03]}, "guest_off_its_site_Å": 0.27, "largest_move_of_a_host_atom_Å": 0.32, "the_cell's_moment_μB": 0, "highest_filled_orbital": {"eV": 1.32, "percent_on_the_guest": 54}, "lowest_empty_orbital": {"eV": 4.74, "percent_on_the_guest": 0}}}}}, "structure": {"host": {"relaxed_in": "r²SCAN", "relaxed_by": "our DFT code", "cell": {"a": 5.734, "c": 14.243}, "sites": [["Pb", "3a", 0, 0, 0], ["Pb", "3a", 0, 0, 0.4975], ["Zr", "3a", 0, 0, 0.7297], ["Ti", "3a", 0, 0, 0.2297], ["O", "9b", 0.1667, 0.8333, 0.2936], ["O", "9b", 0.1768, 0.8232, 0.7988]], "starting_structure": "a calculated one from the Materials Project"}, "defect_in_r²SCAN": {"supercell_vectors_Å": [[5.734, -6.621, -4.748], [-2.867, 8.276, -4.748], [5.734, 6.621, 4.748]], "the_16_nearest_atoms_from_the_guest_by_charge_Å": {"+1": [["O", 0.17, 1.4, 1.24], ["O", -1.03, -0.88, 1.31], ["O", 1.49, 0.63, -0.99], ["O", 0.19, -1.63, -0.97], ["Zr", -1.16, -2.76, 0.4], ["Zr", 1.88, 2.34, 0.38], ["Ti", 1.88, -1.08, -2.11], ["Pb", 2.1, -1.16, 1.87], ["Ti", -1.11, 0.65, 2.78], ["O", -2.59, 1.34, 1.62], ["O", -2.63, -1.93, -0.98], ["O", 0.37, -0.32, -3.4], ["O", 0.41, 3.26, -1.03], ["O", 0.4, -0.12, 3.7], ["O", 3.12, -1.84, -0.97], ["O", 0.43, -3.56, 1.42]], "-1": [["O", 1.26, 0.7, 1.63], ["O", -1.44, 0.7, 1.75], ["O", 0.01, -1.63, 1.76], ["O", 2.77, -0.04, -0.81], ["O", 1.34, 2.52, -0.77], ["O", 1.39, -2.6, -0.79], ["Ti", -0.15, -0.03, 3.07], ["O", -1.59, 2.53, -0.8], ["O", -1.65, -2.59, -0.71], ["O", -3.14, -0.05, -0.77], ["Zr", 2.79, 1.58, 0.64], ["Zr", -2.84, 1.56, 0.61], ["Zr", -0.12, -3.27, 0.6], ["O", 1.42, -0.88, -3.09], ["O", -0.02, 1.71, -3.09], ["O", -1.7, -0.95, -3.08]]}}}, "notes": {"on all the methods": ["Charges from +1 to −1 were calculated, in a supercell of 60 atoms whose images lie 10.0 Å apart. There, at one mean-value k-point, away from Γ, VASP relaxed 60 defect structures with PBEsol, and then, with r²SCAN, the best at each charge that the defect held. A relaxation stops, often at its first step in the second functional, once it is predicted to gain under 4 meV more in the first or 8 meV in the second (16 after its first step), and that gain is counted. One that runs out of steps may have up to 50 meV left. The size correction (after Kumagai and Oba) uses a static permittivity of 30 to 177 by axis. Of the structures in PBEsol, 28 began from random distortions on the reported site, at charges of +1, 0 and −1, and one of these came to no usable end. Where PBEsol left other forms near the best there, the lowest few were relaxed in r²SCAN too. Last, three in PBEsol began from the best structure of a nearby charge. That stage, with its finds carried to nearby charges, lowered the first supercell's own state by 0.10 eV at +1. Since the first supercell's size can decide between close structures, one more of them, at a charge of −1, was relaxed in r²SCAN in a larger one too. No clearly lower state came of that. Each of two sites of Pb had its own search through the charges. The numbers here are for the site Pb1, on which the defect costs least in r²SCAN, to within 0.05 eV, at a charge of +1.", "The levels on the other site are only for information, and are from r²SCAN's energies in the first supercell, counted from HSE06's valence-band top. On Pb2 it costs 0.21 eV more in mid-gap, and has (+1/−1) at 2.25 eV.", "Only the nearest neighbours are listed, so longer bonds may be left out.", "An element's sites are numbered in the order in which the structure lists them.", "Every value leaves out spin–orbit coupling, which in r²SCAN narrows the host's gap by 0.03 eV (1%).", "The host was relaxed with its symmetry kept. On a coarser k-mesh that both codes took, VASP's gap with the supercell's PAW files differs from our DFT code's in HSE06 by −0.056 eV (−1.4%), and in DD-RSH-CAM by +0.013 eV (+0.3%). The conduction-band bottom is set by our DFT code's gap, so depths below it from VASP's cells would change by as much against VASP's own.", "DD-RSH-CAM's share of exact exchange comes from the electronic permittivity in r²SCAN, and wasn't made self-consistent. Fitted to the screening in the random-phase approximation on r²SCAN's bands, its inverse range is 1.40 Å⁻¹.", "The search can still miss a lower structure. In 91 settled defects of a random sample, twelve further random starting structures at each charge that they held lowered the least energy at some Fermi level by over 0.1 eV in 11, in r²SCAN's first supercell. The median of those falls was 0.4 eV (17% of the gap), and the largest 1.9 eV. Counting unstable charges too, 27 of 424 states fell by over 0.1 eV. This record's values include no such further random structures.", "At a charge of +1, the stage with random starts replaced the search's earlier state, for a gain of under 0.5 eV. That earlier state didn't go on to any larger supercell or hybrid, where it could be the lower. ", "To scale any error here, 0.1 eV is 2.6% of this crystal's gap in HSE06. The tests and other runs of ours that the methods' notes cite mostly used earlier builds of the programs."], "on r²SCAN": ["Aligned by the mean electrostatic potential, HSE06's valence-band top lies 0.43 eV below r²SCAN's, and its conduction-band bottom 0.46 eV above r²SCAN's, whose gap is 2.99 eV with the supercell's settings. Unless it is said below, a deep level stays put while those edges move, so its depth changes by that edge's shift.", "With r²SCAN, VASP also relaxed the states that are stable or nearly so in a larger supercell, of 130 atoms whose images lie 12.8 Å apart, and corrected them likewise. That changed their energies by +0.04 eV at +1, −0.05 eV at 0 and −0.06 eV at −1. The results include those changes, while the structures and the relaxation that follows a capture are the first cell's. Any other charge takes the change of the nearest one that was repeated. Counting from the valence-band top, the first cell alone gave (+1/−1) at 2.34 eV.", "The level (+1/−1) takes more than one electron at once, but there the charge 0 lies 0.08 eV higher, so near that a negative U isn't shown.", "At a charge of −1, it has 7 O at 2.18 to 3.09 Å, where Pb had 9 O at 2.44 to 2.92 Å (of which 2 O are now 3.15 to 3.23 Å away), and lies 0.3 Å off the site. At a charge of +1, it has 4 O at 1.89 Å, where Pb had 9 O at 2.44 to 2.92 Å (of which 5 O are now 3.34 to 4.24 Å away), and lies 1.4 Å off the site.", "These energies put the crystal 31 meV per atom above its competing phases of other formulas, so it is taken as level with them, which narrows the chemical potentials' range or fixes them.", "At a charge of −1 the defect can capture a hole from the valence-band top, which frees 2.21 eV. The atoms then move, by 4.4 amu^½ Å in mass-weighted distance, and give 1.43 eV to phonons, so the emission peaks at 0.77 eV. Of that relaxation, 0.32 eV is the correction for the cell's size, mostly for the ions' polarisation beyond it. The motion and its forces are only those within the cell. By the forces that set off that motion, the phonons' mean energy is 32 meV, and so the Huang–Rhys factor is 44. That makes the band 0.51 eV wide at half its height in the cold, and 0.68 eV at 300 K. The two states' parabolas cross 0.10 eV up, which is the classical barrier to capture without light. Any error in HSE06's gap passes into these energies. This capture is at the level (0/−1), 2.21 eV above the valence-band top and 1.67 eV below the conduction-band bottom. That isn't among the levels above, since the state at a charge of 0 misses being stable by 0.08 eV where it comes nearest. In that state, with one unpaired electron and 59% of the atoms' spin on one Ga, it has 5 O at 1.91 to 3.08 Å, where Pb had 9 O at 2.44 to 2.92 Å (of which 4 O are now 3.18 to 3.31 Å away), and lies 0.7 Å off the site. Stiff modes rule the phonons' mean energy, so the Huang–Rhys factor is a lower bound. In our tests of an earlier version of this method in GaN, emission peaks were 0.15 to 0.9 eV too low, or 4 to 26% of its gap.", "O₂ is taken as no richer than at 1000 K and 1 bar, and all else is at 0 K.", "In such a compound of Pb and Ti, HSE06's gap may be too wide as well as too narrow, and the levels' depths err with it. The edges' error also passes into the formation energies of charged states, and of those with a shallow or localised carrier.", "The chemical potentials rest on energies at 0 K in r²SCAN, by our DFT code, of the elements, the host and any competing phases, each relaxed within its symmetry and searched for lower magnetic states in small cells. Those phases were picked from lists of known and predicted crystals by earlier calculations and learned potentials' estimates, so one may have been missed. Unmeasured cells that seem to be only the host with a little of the guest weren't counted."], "on HSE06": ["Our DFT code then relaxed the perfect cell and three of the defect's structures in HSE06, on the same lattice. The perfect cell's atoms moved by up to 0.04 Å, which gained 0.07 eV, and the defect's structures were given the same moves beforehand. The valence-band top and the gap of 3.92 eV are HSE06's by our DFT code for the crystal's own cell, whose atoms were relaxed likewise, but on a k-mesh and with its symmetry kept. That widened the gap by 0.04 eV.", "At each structure's end our DFT code searched for a lower electronic state, with the net spin free. The atoms were held in that search, so it can miss a state that is lower only once they have moved. For the states that count it found none more than 0.03 eV lower.", "With r²SCAN, VASP also relaxed the states that are stable or nearly so in a larger supercell, of 130 atoms whose images lie 12.8 Å apart, and corrected them likewise. That changed their energies by +0.04 eV at +1, −0.05 eV at 0 and −0.06 eV at −1. HSE06 wasn't run in that cell, and its energies at those charges are given the same changes. Any other charge takes the change of the nearest one that was repeated.", "As the Fermi level rises through the gap, the defect's charge goes from +1 to −1. (+1/−1) lies 2.43 eV above the valence-band top and 1.49 eV below the conduction-band bottom. It takes more than one electron at once (negative U), and there the charge 0 lies 0.13 eV higher.", "Counting from the valence-band top, the study from r²SCAN's energies, in HSE06's gap of 3.88 eV on r²SCAN's structure, has (+1/−1) at 2.29 eV.", "At a charge of −1, it has 3 O at 2.14 to 2.36 Å, where Pb had 3 O at 2.40 Å, and lies 0.3 Å off the site. At a charge of +1, it has 4 O at 1.89 Å, where Pb had 3 O at 2.40 Å (of which 1 O is now 3.35 Å away), and lies 1.4 Å off the site.", "The defect's own relaxation in HSE06 gained 0.05 eV at +1, 0.04 eV at 0 and 0.02 eV at −1.", "The following capture's numbers are only for information, and aren't settled, since one of its two states isn't counted as stable. At a charge of −1 the defect can capture a hole from the valence-band top, which frees 2.30 eV. The atoms then move, by 4.3 amu^½ Å in mass-weighted distance, and give 1.50 eV to phonons, so the emission peaks at 0.80 eV. Of that relaxation, 0.34 eV is the correction for the cell's size, mostly for the ions' polarisation beyond it. The motion and its forces are only those within the cell. By the forces that set off that motion, the phonons' mean energy is 36 meV, and so the Huang–Rhys factor is 41. That makes the band 0.55 eV wide at half its height in the cold, and 0.71 eV at 300 K. The two states' parabolas cross 0.11 eV up, which is the classical barrier to capture without light. Any error in HSE06's gap passes into these energies. This capture is at the level (0/−1), 2.30 eV above the valence-band top and 1.62 eV below the conduction-band bottom. That isn't among the levels above, since the state at a charge of 0 misses being stable by 0.13 eV where it comes nearest. In that state, with one unpaired electron and 58% of the atoms' spin on one Ga, it has 3 O at 1.93 to 1.96 Å, where Pb had 3 O at 2.40 Å, and lies 0.6 Å off the site.", "In such a compound of Pb and Ti, HSE06's gap may be too wide as well as too narrow, and the levels' depths err with it."], "on DD-RSH-CAM": ["Our DFT code then relaxed the perfect cell and three of the defect's structures in DD-RSH-CAM, on the same lattice. The perfect cell's atoms moved by up to 0.06 Å, which gained 0.17 eV, and the defect's structures were given the same moves beforehand. The valence-band top and the gap of 4.42 eV are DD-RSH-CAM's by our DFT code for the crystal's own cell, whose atoms were relaxed likewise, but on a k-mesh and with its symmetry kept. That widened the gap by 0.05 eV. DD-RSH-CAM's share of exact exchange falls from 100% at short range to 16% at long range, which is the inverse of the crystal's electronic permittivity, and is half way between at 0.3 Å. Where a band edge is made of d levels whose shell isn't full, DD-RSH-CAM's gap can be far too wide: by 1 to 3 eV in the monoxides from MnO to NiO (Liu et al., 2020, J. Phys.: Condens. Matter 32, 015502). In our tests it is 0.7 eV too wide in TiO₂, whose shell is empty, and in LiCoO₂, whose cobalt has no moment, it is 6.5 eV where HSE06 gives 4.2.", "At each structure's end our DFT code searched for a lower electronic state, with the net spin free. The atoms were held in that search, so it can miss a state that is lower only once they have moved. For the states that count it found none more than 0.03 eV lower.", "With r²SCAN, VASP also relaxed the states that are stable or nearly so in a larger supercell, of 130 atoms whose images lie 12.8 Å apart, and corrected them likewise. That changed their energies by +0.04 eV at +1, −0.05 eV at 0 and −0.06 eV at −1. DD-RSH-CAM wasn't run in that cell, and its energies at those charges are given the same changes. Any other charge takes the change of the nearest one that was repeated.", "As the Fermi level rises through the gap, the defect's charge goes from +1 to −1. (+1/−1) lies 2.84 eV above the valence-band top and 1.58 eV below the conduction-band bottom. It takes more than one electron at once (negative U), and there the charge 0 lies 0.12 eV higher.", "Counting from the valence-band top, the study from r²SCAN's energies, in HSE06's gap of 3.9 eV, has (+1/−1) at 2.29 eV. That puts (+1/−1) 1.59 eV below HSE06's conduction-band bottom.", "At a charge of −1, it has 3 O at 2.12 to 2.33 Å, where Pb had 3 O at 2.38 Å, and lies 0.3 Å off the site. At a charge of +1, it has 4 O at 1.87 to 1.90 Å, where Pb had 3 O at 2.38 Å (of which 1 O is now 3.36 Å away), and lies 1.4 Å off the site.", "The defect's own relaxation in DD-RSH-CAM gained 0.13 eV at +1, 0.07 eV at 0 and 0.04 eV at −1.", "The following capture's numbers are only for information, and aren't settled, since one of its two states isn't counted as stable. At a charge of −1 the defect can capture a hole from the valence-band top, which frees 2.72 eV. The atoms then move, by 4.3 amu^½ Å in mass-weighted distance, and give 1.54 eV to phonons, so the emission peaks at 1.18 eV. Of that relaxation, 0.35 eV is the correction for the cell's size, mostly for the ions' polarisation beyond it. The motion and its forces are only those within the cell. By the forces that set off that motion, the phonons' mean energy is 39 meV, and so the Huang–Rhys factor is 40. That makes the band 0.58 eV wide at half its height in the cold, and 0.72 eV at 300 K. The two states' parabolas cross 0.23 eV up, which is the classical barrier to capture without light. Any error in DD-RSH-CAM's gap passes into these energies. This capture is at the level (0/−1), 2.72 eV above the valence-band top and 1.70 eV below the conduction-band bottom. That isn't among the levels above, since the state at a charge of 0 misses being stable by 0.12 eV where it comes nearest. In that state, with one unpaired electron and 58% of the atoms' spin on one Ga, it has 3 O at 1.91 to 1.94 Å, where Pb had 3 O at 2.38 Å, and lies 0.6 Å off the site."]}, "run_times": ["HSE06 single point, with a search for lower states, in our DFT code (60 atoms): 20 s on one H200.", "HSE06 relaxation, with a search for lower states, in our DFT code (60 atoms): 18 s on one H200.", "HSE06 band edges of the host in our DFT code (10 atoms): 26 s on 16 vCPUs (AMD EPYC).", "HSE06 relaxation of the host's own cell in our DFT code (10 atoms): 149 s on 8 vCPUs (Intel Xeon).", "HSE06 band edges of the host in our DFT code (10 atoms): 80 s on 8 vCPUs (Intel Xeon).", "HSE06 relaxation, with a search for lower states, in our DFT code, 3 runs (60 atoms): 327 to 555 s each on 8 vCPUs (AMD EPYC).", "DD-RSH-CAM single point, with a search for lower states, in our DFT code (60 atoms): 26 s on one H200.", "DD-RSH-CAM relaxation, with a search for lower states, in our DFT code (60 atoms): 20 s on one H100.", "DD-RSH-CAM band edges of the host in our DFT code (10 atoms): 46 s on 16 vCPUs (AMD EPYC).", "DD-RSH-CAM relaxation of the host's own cell in our DFT code (10 atoms): 126 s on 8 vCPUs (AMD EPYC).", "DD-RSH-CAM band edges of the host in our DFT code (10 atoms): 94 s on 8 vCPUs (AMD EPYC).", "DD-RSH-CAM relaxation, with a search for lower states, in our DFT code, 3 runs (60 atoms): 614 to 1,124 s each on 8 vCPUs (AMD EPYC).", "HSE06 single point, with a search for lower states, in our DFT code (60 atoms): 361 s on 8 vCPUs (Intel Xeon).", "DD-RSH-CAM single point, with a search for lower states, in our DFT code (60 atoms): 616 s on 8 vCPUs (Intel Xeon).", "HSE06 single point of a reference in our DFT code, 2 runs (1 to 4 atoms): 18 to 37 s each on 8 vCPUs (AMD EPYC).", "r²SCAN single point, with a search for lower states, in our DFT code, 3 runs (60 atoms): 34 to 90 s each on 8 vCPUs (AMD EPYC, Intel Xeon).", "r²SCAN single point of a reference in our DFT code, 2 runs (1 to 4 atoms): 4 s each on 8 vCPUs (AMD EPYC).", "G₀W₀ of the host in our DFT code (10 atoms): 34 s on 16 vCPUs (Intel Xeon).", "G₀W₀ of a doped supercell in our DFT code, 2 runs (60 atoms): 84 to 224 s each on 16 vCPUs (Intel Xeon)."]}